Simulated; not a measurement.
{"formula": "V3WCr", "space_group": "C2/m", "property": "plasma frequency and Fermi velocity", "method": {"name": "r²SCAN", "program": "The DFT code and BoltzTraP2 26.3.1", "known_error": "In our tests on 28 metals, its plasma frequencies missed the measured ones by 13% in the median and were mostly too high, most of all in the magnets Fe and FeSn, at 1.7 and 2.6 times the measured."}, "notes": ["BoltzTraP2 interpolated the bands from 1241 irreducible k-points. The sums over the Fermi surface are at 300 K, without spin–orbit coupling. The plasma frequency is Drude's, unscreened. All electrons are taken to have one mean free path λ, which isn't calculated. Correlations that make electrons heavier are left out.", "The remaining notes are on the crystal's structure and ground state.", "r²SCAN puts the magnetic metals Cr, Fe and Co too low in energy beside many of their compounds, so one that has been made can seem unstable, most of all where that element is among its competing phases."], "values": {"plasma_frequency_eV": 6.03, "rms_fermi_velocity_1e5_m_per_s": 4.24, "resistivity_times_mean_free_path_1e-16_ohm_m2": 6.26, "lowest_plasma_frequency_eV": 5.06, "highest_plasma_frequency_eV": 6.56, "resistivity_times_mean_free_path_along_best_axis_1e-16_ohm_m2": 5.12, "resistivity_times_mean_free_path_along_worst_axis_1e-16_ohm_m2": 9.05}, "structure": {"cell": {"a": 15.203, "b": 2.988, "c": 6.006, "beta": 101.79}, "sites": [["V", "4i", 0.1033, 0, 0.0521], ["V", "4i", 0.3005, 0, 0.1554], ["V", "4i", 0.3017, 0, 0.6453], ["W", "4i", 0.4995, 0, 0.2547], ["Cr", "4i", 0.1027, 0, 0.5518]], "relaxed_in": "r²SCAN", "starting_structure": "a calculated one from the Alexandria database"}, "ground_state": {"method": "r²SCAN", "program": "dft", "energy_above_hull_meV_per_atom": 50, "magnetic_order": "none"}, "notes_on_the_results": {"notes": ["The plasma frequency is 6.56 eV along b, 6.37 at 3° from c and 5.06 at 3° from the normal to the bc plane, with a root mean square of 6.03. On their own k-mesh, these sums have 1.04 states per eV and atom at the Fermi level.", "The resistivity times λ is 5.12 × 10⁻¹⁶ Ω m² along b, 5.77 at 3° from c and 9.05 at 3° from the normal to the bc plane, with a harmonic mean of 6.26."]}, "run_times": {"this_property": ["r²SCAN single point with band energies, 5 runs (10 atoms, 405 k-points): from 12 s (bands at 320 k-points) to 27 s (bands at 1,241 k-points) on 16 vCPUs (AMD EPYC), summing to 90 s.", "BoltzTraP2, band interpolation and Boltzmann transport, 3 runs (10 atoms, 13 bands): from 7 s (180 irreducible k-points) to 12 s (1,241 irreducible k-points) on 4 vCPUs (AMD EPYC), summing to 27 s.", "Together these used 26 vCPU-minutes."]}}